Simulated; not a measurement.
{"formula": "C11H8ClN3O", "space_group": "P-1", "property": "relaxed structure and formation energy", "method": {"name": "r²SCAN+rVV10", "program": "dft", "known_error": "On molecular and organic crystals with hydrogen in our tests, none with a Hubbard U, it put 14 formation energies 0.1 eV per atom below their measured enthalpies, and made volumes 5% too small, on average. Its competing phases and elements may have used any of our builds. Put on one zero, their energies agreed within 0.13 meV per atom in nine of ten, but about one magnetic run in fifty ended in another state."}, "notes": ["The hull is built from a list of measured and predicted phases of these elements, in the same method. Most of those were relaxed by a learned potential and then loosely by DFT, which in a few left the potential's cell as it was.", "The formation energy leaves out zero-point energy, which matters with so much hydrogen, and in our tests those of compounds rich in N–H bonds lay 0.06 to 0.19 eV per atom below their measured enthalpies.", "The cohesive energy is relative to free atoms, and not to free molecules.", "An organic compound can lie far above the hull and still keep, since its bonds change only over high barriers.", "The groups are judged by their atoms' distances, and leave out bonds to metals.", "A label such as C1 counts that element's sites, in the structure's order.", "The formation energy is relative to graphite, H₂ molecules, O₂ molecules, N₂ molecules and Cl₂ molecules.", "Our list of phases has no other structure of this formula, so none was compared.", "In a crystal of molecules, the gap in r²SCAN+rVV10 was typically 35 to 45% narrower than by G₀W₀ in our tests."], "structure": {"cell": {"a": 5.811, "b": 7.067, "c": 12.967, "alpha": 99.9, "beta": 97.62, "gamma": 110.93}, "sites": [["C", "2i", 0.0273, 0.2097, 0.4526], ["C", "2i", 0.0436, 0.4751, 0.7322], ["C", "2i", 0.05, 1.0013, 0.7587], ["C", "2i", 0.0787, 0.6456, 0.3807], ["C", "2i", 0.1074, 0.4803, 0.2002], ["C", "2i", 0.1941, 0.1147, 0.2999], ["C", "2i", 0.2177, 0.9089, 0.6067], ["C", "2i", 0.2321, 0.2195, 0.405], ["C", "2i", 0.2363, 0.6866, 0.9347], ["C", "2i", 0.2551, 0.0144, 0.7123], ["C", "2i", 0.3881, 0.6436, 0.8672], ["H", "2i", 0.2652, 0.3738, 0.5993], ["H", "2i", 0.3082, 0.5301, 0.2304], ["H", "2i", 0.3172, 0.7724, 0.0174], ["H", "2i", 0.3538, 0.125, 0.2636], ["H", "2i", 0.3775, 0.9243, 0.5701], ["H", "2i", 0.4221, 0.3071, 0.4515], ["H", "2i", 0.4448, 0.1096, 0.7574], ["H", "2i", 0.41, 0.3054, 0.1039], ["O", "2i", 0.3069, 0.7016, 0.4128], ["N", "2i", 0.0115, 0.3746, 0.0987], ["N", "2i", 0.0824, 0.3177, 0.5598], ["N", "2i", 0.2919, 0.5375, 0.7656], ["Cl", "2i", 0.0933, 0.132, 0.8905]], "relaxed_in": "r²SCAN+rVV10", "before_relaxation": {"source": "a measured one from the Crystallography Open Database", "space_group": "P-1", "cell": {"a": 5.864, "b": 7.243, "c": 13.146, "alpha": 100.85, "beta": 97.75, "gamma": 110.78}, "sites": [["C", "2i", 0.0281, 0.2086, 0.4525], ["C", "2i", 0.0438, 0.4716, 0.7313], ["C", "2i", 0.0475, 0.9983, 0.7575], ["C", "2i", 0.0768, 0.6475, 0.3817], ["C", "2i", 0.1058, 0.4836, 0.2025], ["C", "2i", 0.1931, 0.1178, 0.3008], ["C", "2i", 0.2132, 0.9095, 0.6064], ["C", "2i", 0.2306, 0.2206, 0.4056], ["C", "2i", 0.2319, 0.6807, 0.9329], ["C", "2i", 0.2504, 0.0134, 0.7118], ["C", "2i", 0.3828, 0.6373, 0.8669], ["H", "2i", 0.2383, 0.3666, 0.5968], ["H", "2i", 0.2801, 0.5293, 0.2306], ["H", "2i", 0.3068, 0.7556, 0.0047], ["H", "2i", 0.3319, 0.1271, 0.2692], ["H", "2i", 0.3523, 0.9195, 0.5749], ["H", "2i", 0.3959, 0.3, 0.446], ["H", "2i", 0.4152, 0.0946, 0.7523], ["H", "2i", 0.4427, 0.3163, 0.1051], ["O", "2i", 0.3023, 0.7029, 0.4144], ["N", "2i", 0.0139, 0.3789, 0.1009], ["N", "2i", 0.0832, 0.3158, 0.5599], ["N", "2i", 0.2897, 0.5323, 0.7653], ["Cl", "2i", 0.0923, 0.1283, 0.889]]}}, "values": {"formation_energy_eV_per_atom": -0.083, "energy_above_hull_meV_per_atom": 284, "cohesive_energy_eV_per_atom": 5.17, "band_gap_eV": 2.39, "gap_is_direct": false, "least_direct_gap_eV": 2.46, "density_g_per_cm3": 1.62, "volume_Å3_per_atom": 9.98, "magnetic_order": "none", "covalent_groups_of_non_metals_per_formula_unit": {"C11H8ClN3O": 1}, "dimensions_of_bonding": 0, "is_polar": false, "nearest_neighbours_Å": {"H–N": 1.02, "C–H": 1.08, "C–O": 1.23, "C–N": 1.33, "C–C": 1.38, "C–Cl": 1.74}, "neighbours": {"C1 and C2": "2 C at 1.39 to 1.50 Å and 1 N at 1.33 to 1.40 Å", "C3": "2 C at 1.39 Å (121° apart) and 1 Cl at 1.74 Å", "C4": "1 O at 1.23 Å, 1 N at 1.35 Å and 1 C at 1.50 Å", "C5, C9 and C11": "1 H at 1.08 to 1.09 Å, 1 N at 1.33 Å and 1 C at 1.39 Å (N–C–C 122°)", "C6, C7, C8 and C10": "1 H at 1.08 Å and 2 C at 1.38 to 1.40 Å (C–C–C 120 to 121°)", "H1": "1 N at 1.02 Å, facing 1 O at 2.74 Å (N–H···O 139°, beyond van der Waals contact), with 1 N to the side at 2.22 Å (N–H···N 108°)", "H2, H3, H4, H5, H6, H7 and H8": "1 C at 1.08 to 1.09 Å", "O": "1 C at 1.23 Å", "N1 and N3": "2 C at 1.33 Å (116 to 117° apart)", "N2": "1 H at 1.02 Å and 2 C at 1.35 and 1.40 Å (C–N–C 128°)", "Cl": "1 C at 1.74 Å"}, "lowest_mixture_of_other_formulas": [{"formula": "C", "share_of_atoms": 0.417}, {"formula": "NH4Cl", "space_group": "P-43m", "share_of_atoms": 0.25, "formation_energy_eV_per_atom": -0.706, "structure_is_from": "the Materials Project"}, {"formula": "NH4CH2O2N", "space_group": "Ibam", "share_of_atoms": 0.229, "formation_energy_eV_per_atom": -0.731, "structure_is_from": "the Materials Project"}, {"formula": "C3H6N6", "space_group": "P2_1/c", "share_of_atoms": 0.104, "formation_energy_eV_per_atom": -0.23}], "energy_above_that_mixture_meV_per_atom": 284}, "measured": ["Measured at 120 K: a = 5.864 Å, b = 7.243 Å, c = 13.146 Å, α = 100.85°, β = 97.75° and γ = 110.78° (Wardell et al., Acta Crystallographica B, 2008; COD 2103061). The relaxed volume is 4.2% smaller. In the measured cell, the relaxed fractional coordinates put every atom but H within 0.05 Å of its measured place, and every H within 0.18 Å. A measured place of H is often rough, above all where it was found with X-rays, which hardly see H and put it too near the atom that it is bonded to.", "Measured: volume 10.42 Å³/atom (120 K, diffraction).", "Measured: volume 10.51 Å³/atom (173 K, diffraction)."], "notes_on_the_results": {"notes": ["DFT reaches this structure both by itself and after a learned potential has taken the relaxation's first steps. No distortion of lower symmetry was looked for, except any that an order of spins or orbitals brings, so the crystal may be unstable against one.", "The strongest bonds, judged by their lengths, form separate C₁₁H₈ON₃Cl groups, and the shortest contact between those is H–O at 2.22 Å. Between atoms other than H it is N–Cl at 3.13 Å.", "No moments survive from a start with parallel spins.", "The band gap is indirect, from the zone-boundary point k = (0, 0.5, 0) to the zone-boundary point k = (0, 0.5, −0.5). At their nearest, the two edges' k-points lie 0.25 Å⁻¹ apart. The least direct gap lies at a point near k = (0.08, −0.46, 0.23). Here k is in the reciprocal axes of the conventional cell."]}, "run_times": {"relaxation_and_ground_state": ["The learned potential PET-MAD, first guess at the structure, which DFT may not use (48 atoms): 37 s on 4 vCPUs (AMD EPYC).", "r²SCAN+rVV10 single point, 2 runs (48 atoms, 24 k-points, spin-polarised): 15 to 16 s each on 16 vCPUs (AMD EPYC).", "r²SCAN+rVV10 relaxation, 5 runs (48 atoms): from 9 s (24 k-points, 2 steps) to 35 s (24 k-points, 14 steps) on 16 vCPUs (AMD EPYC), summing to 1.8 min.", "r²SCAN+rVV10 single point with band energies, 3 runs (48 atoms, 24 k-points): from 8 s (bands at 15 k-points) to 20 s (bands at 114 k-points) on 16 vCPUs (AMD EPYC), summing to 46 s.", "Together these used 52 vCPU-minutes."]}}